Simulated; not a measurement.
{"property": "adsorption energy", "adsorbate": "SiH2(NMe2)2", "adsorbate_name": "bis(dimethylamino)silane", "adsorbate_formula": "C4H14N2Si", "surface": "bare α-Al₂O₃(0001)", "series": ["Adsorption of the dimethylaminosilanes on bare α-Al₂O₃(0001), changing the number of amino groups", "Adsorption of the disubstituted silanes, SiH2X2, on bare α-Al₂O₃(0001), changing the group X", "Adsorption of SiH2(NMe2)2 on bare oxides, changing the oxide", "Adsorption of SiH2(NMe2)2 on α-Al₂O₃(0001), changing how the surface is ended"], "definition": "The energy of the slab with one adsorbate, less those of the relaxed clean slab and the free adsorbate, so that a negative one means binding. It has no zero-point, thermal or spin–orbit term.", "method": "Plane-wave PAW DFT, with a dipole correction and Gaussian smearing of 0.01 eV, extrapolated to none. r²SCAN+rVV10 relaxed the slabs at a cutoff of 570 eV with the Γ point. rev-vdW-DF2, RPBE-D3, HSE06-D3 and ωB97M-V are self-consistent single points on those structures, at 510 eV (570 for ωB97M-V). D3 is the dftd3 library's, with zero damping for RPBE and Becke–Johnson damping for HSE06. The free adsorbate is in a box, at Γ, relaxed from a conformer that the learned potential OrbMol chose. The DFT code's cutoffs are the middle of a smooth edge, and its single points have its search for lower electronic states. The slab's runs have no spin, and that with the adsorbate was tested for a magnetic state.", "slab": "The slab was cut from the bulk crystal, with 4 Al–O₃–Al layers, of which the lowest is held. Its back is bare and relaxed. Its cell has 56 Al and 84 O, and one adsorbate on one side, which is 0.73 per nm².", "search": "The learned potential PET-MAD with D3 and another learned potential proposed poses from 240 starts and 48 further moves. DFT took a few steps in 5 trials, and went on to relax 1. The search was for the whole molecule, and didn't look for its reactions, whose products may lie much lower. Starts were put in contact, so a barrier may lie between the gas and a structure here.", "known_errors": "Against 25 measured energies of small molecules on bare MgO, TiO₂ and ZnO, r²SCAN+rVV10 passed our check. It missed them by 0.12 eV on average (20% of their mean), always binding too strongly, and changes between like cases by 0.08 eV (23%). The other methods' errors in the energies were 9% in rev-vdW-DF2, 17% in RPBE-D3, 24% in HSE06-D3 and 19% in ωB97M-V. None of those adsorbates had Si, so this case counts as unchecked. In 76 adsorptions of molecules on silicon and, less often, its oxide and nitride, mostly weak ones, the mean differences from our values corrected to CCSD(T) were 8% (0.05 eV) for r²SCAN+rVV10, 10% for rev-vdW-DF2, 12% for ωB97M-V, 15% for RPBE-D3 and 17% for HSE06-D3. In 70 random cases, two searches that were at least as thorough as this one differed by over 0.05 eV in five (by up to 1.2 eV, or about 50%), and in a sixth only one of them found a minimum with the molecule whole. So a lower structure is missed in a few per cent or more. In 25 cases, 1.3 to 2 times the area moved the energy by 0.02 eV on average (1%), and 0.19 at most. In 27 cases on nine crystalline faces, a slab half as thick again moved it by 0.01 eV on average (1%) and 0.08 at most, but on rutile TiO₂(110) the thickness moved it by up to 0.3 eV (12%).", "doubts": ["Some of these results are doubtful; see the notes after them."], "adsorption_energy_eV": {"r²SCAN+rVV10": -3.21, "rev-vdW-DF2": -2.96, "RPBE-D3": -2.98, "HSE06-D3": -3.4, "ωB97M-V": -3.28}, "agreement": "The 5 functionals agree on the sign. They span 0.44 eV, or 14% of r²SCAN+rVV10's value.", "in_r²SCAN+rVV10": {"geometry": {"about": "A bond here is a distance within 0.4 Å of the sum of two covalent radii, or 0.3 Å with H.", "binding": "2 of its N are each bonded to 1 Al of the surface; its Si is bonded to 1 O of the surface. Within the slab 1 Al–O bond opened.", "bonds_to_the_surface": {"adsorbate N (which had bonds to 2 C and 1 Si) to surface Al (which had bonds to 3 O)": {"ang": [1.87, 1.89], "bond_index_ICOBI": [0.51, 0.49]}, "adsorbate Si (which had bonds to 2 H and 2 N) to surface O (which had bonds to 3 Al)": {"ang": [1.74], "bond_index_ICOBI": [0.67]}}, "height_of_its_lowest_Si_over_the_outermost_Al_and_O_ang": 2.05, "its_most_changed_bonds_free_and_adsorbed_ang": {"Si–N": [[1.712, 2.039], [1.712, 2.011]], "C–N": [[1.446, 1.477], [1.448, 1.478], [1.446, 1.47], [1.448, 1.468]], "Si–H": [[1.492, 1.481], [1.492, 1.483]]}, "largest_move_in_the_slab_but_for_H_ang": {"Al": 0.47}, "shortest_distance_to_its_periodic_images_ang": 5.03}, "parts_of_the_energy_eV": {"straining_the_slab": 1.81, "straining_the_adsorbate": 4.23, "between_its_periodic_images_without_the_slab": 0.0, "joining_the_two_in_those_shapes": -9.25}, "rVV10's_term_within_the_whole_eV": -0.59, "bader_charges_e": {"net_on_the_adsorbate's_atoms": 0.01, "at_its_closest_bonds_before_and_after": {"adsorbate Si (which had bonds to 2 H and 2 N)": [3.02, 2.99], "surface O (which had bonds to 3 Al)": [-1.71, -1.72], "adsorbate N (which had bonds to 2 C and 1 Si)": [-1.54, -1.53], "surface Al (which had bonds to 3 O)": [2.55, 2.56]}}, "dipole_of_the_free_adsorbate_debye": 0.91, "shift_of_the_vacuum_level_on_adsorption_eV": -0.41, "structure": {"about": "In Å, from the slab's nearest atom, with z along the outward normal.", "cell_ang": [[12.576, 0.0, 0.0], [-6.288, 10.891, 0.0], [0.0, 0.0, 28.0]], "adsorbate": ["Si 0.36 -0.22 1.68", "H -0.08 -1.52 2.24", "H 0.82 1.02 2.36", "C 2.29 -2.18 2.52", "N 2.25 -0.89 1.82", "C 3.10 0.08 2.53", "H 1.72 -2.93 1.96", "H 3.33 -2.53 2.60", "H 1.87 -2.10 3.53", "H 4.12 -0.31 2.62", "H 3.15 1.02 1.98", "H 2.72 0.28 3.54", "C -2.39 -0.53 2.71", "N -1.54 0.44 2.02", "C -1.59 1.74 2.70", "H -3.43 -0.17 2.76", "H -2.39 -1.48 2.17", "H -2.04 -0.71 3.73", "H -1.00 2.48 2.15", "H -1.18 1.66 3.72", "H -2.62 2.11 2.76"], "nearest_atoms_of_the_slab": ["O 0.00 0.00 0.00", "Al -1.76 0.55 0.16", "Al 2.83 -1.07 0.02", "O 2.59 0.56 -0.49", "O 1.55 -2.11 -0.54", "O -1.91 2.14 -0.45", "O -2.89 -0.55 -0.47", "O -0.97 -2.49 -0.45", "O 0.67 2.53 -0.41", "O 5.15 0.97 -0.41", "O 3.54 3.00 -0.42", "O 0.85 -4.76 -0.43", "O 3.48 -4.08 -0.41", "O 4.39 -1.65 -0.43", "Al 1.07 1.01 -1.28", "O -0.95 4.56 -0.41", "O -3.63 -3.19 -0.42", "Al 1.98 -3.66 -1.31", "Al -2.51 -2.07 -1.30", "Al -0.73 -4.16 -0.32", "Al 3.75 1.50 -1.58", "Al 1.97 3.61 -0.32", "Al 0.19 -1.68 -1.70", "O -4.53 1.45 -0.41", "Al -0.74 3.06 -1.55", "O -5.50 -0.96 -0.43"]}}, "orbital_levels_from_the_vacuum_eV": {"about": "A thin slab's edges differ from a thick crystal's, and may be those of either face. An empty level within 1.2 eV of the vacuum is left out.", "r²SCAN+rVV10": {"clean_slab_over_the_whole_zone": {"highest_filled": -6.63, "lowest_empty": -1.29}, "free_adsorbate": {"highest_filled": -5.19}, "with_the_adsorbate_on_the_mesh": {"highest_filled": -5.79, "shares_of_those_on_the_adsorbate": [0.87]}}, "HSE06": {"clean_slab_over_the_whole_zone": {"highest_filled": -7.37}, "free_adsorbate": {"highest_filled": -5.87}, "with_the_adsorbate_on_the_mesh": {"highest_filled": -6.4, "shares_of_those_on_the_adsorbate": [0.89]}}}, "notes_on_the_results": {"doubts": ["It counts as whole, but has 1 Si–N bond stretched by over 18%, and so has gone part of the way to a reaction."]}, "runs_below": "They are those on the slab with its adsorbate, and any that ran out of memory. The references' had like inputs, and are left out with their warnings. The first steps were stopped after six on purpose, which the DFT code can call a failure.", "run_times": ["relaxations with a learned potential, and not DFT (161 atoms): 37 s on one shared H100.", "search for poses with the learned potential PET-MAD-S 1.6.0 and D3 (161 atoms): 3,613 s on 16 vCPUs (AMD EPYC).", "r²SCAN+rVV10 first steps from several poses in the DFT code, 2 runs (161 atoms): 100 to 270 s each on 8 vCPUs (AMD EPYC).", "r²SCAN+rVV10 relaxation (161 atoms): 30 s on 8 vCPUs (AMD EPYC).", "r²SCAN+rVV10 single point (161 atoms): 253 s on 8 vCPUs (AMD EPYC).", "rev-vdW-DF2 and RPBE single points (161 atoms): 35 s on 8 vCPUs (AMD EPYC).", "HSE06 single point (161 atoms): 13 s on one H200.", "ωB97M-V single point (161 atoms): 17 s on one H200."]}